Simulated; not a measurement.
{"formula": "Ba2H2O", "space_group": "Ibam", "property": "band gap", "method": {"name": "HSE06, without phonons or spin–orbit coupling, but for the values that name the coupling", "program": "dft", "known_error": "In our tests on 150 semiconductors to which it gave 1 to 4 eV, HSE06 missed the measured gap by 0.3 eV on average, and was up to about 1 eV too narrow in ionic ones."}, "notes": ["Coordinates of k are in the reciprocal axes of the conventional cell."], "values": {"band_gap_eV": 3.5, "gap_type": "indirect", "valence_top_at": "Γ", "conduction_bottom_at": "zone-boundary point k = (0, 1, 0)", "least_direct_gap_eV": 3.6, "least_direct_gap_at": "zone-boundary point k = (0, 1, 0)", "band_gap_with_spin_orbit_eV": 3.49}, "structure": {"cell": {"a": 6.868, "b": 10.405, "c": 6.62}, "sites": [["Ba", "8j", 0.1859, 0.1343, 0], ["O", "4a", 0, 0, 0.25], ["H", "8g", 0, 0.3119, 0.25]], "relaxed_in": "r²SCAN+rVV10", "starting_structure": "a calculated one from the Alexandria database"}, "ground_state": {"method": "r²SCAN+rVV10", "program": "dft", "energy_above_hull_meV_per_atom": 81, "band_gap_eV": 2.72, "magnetic_order": "none"}, "notes_on_the_results": {"notes": ["The gap with spin–orbit coupling is HSE06's, less the 0.01 eV that the coupling takes from the gap in r²SCAN on this structure."]}, "run_times": {"this_property": ["HSE06 single point with band energies (10 atoms, 48 k-points, bands at 5 k-points): 21 s on 16 vCPUs (Intel Xeon).", "r²SCAN single point, 2 runs (10 atoms): 8 s (48 k-points) and 15 s (180 k-points) on 4 vCPUs (Intel Xeon).", "r²SCAN single point with band energies, 2 runs (10 atoms, 48 k-points): 9 s (bands at 14 k-points) and 20 s (bands at 65 k-points) on 4 vCPUs (Intel Xeon).", "r²SCAN+SOC single point with band energies (10 atoms, 48 k-points, with a search for the band edges over many further k-points): 14 s on 16 vCPUs (Intel Xeon).", "Together these used 13 vCPU-minutes.", "Of these, the runs added for a study of the band edges with spin–orbit coupling (methods run: r²SCAN, r²SCAN+SOC) used 7.2 vCPU-minutes.", "A calculation may also rest on runs that weren't added for it."]}}